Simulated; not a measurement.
{"formula": "RbOsF8", "space_group": "P4/nmm", "property": "relaxed structure and formation energy", "method": {"name": "r²SCAN", "program": "dft", "known_error": "On oxides and halides in our tests, it missed measured formation enthalpies by 0.07 eV per atom and volumes by 1% on average. Its competing phases and elements may have used any of our builds. Put on one zero, their energies agreed within 0.13 meV per atom in nine of ten, but about one magnetic run in fifty ended in another state."}, "notes": ["A learned potential took the relaxation's first steps, and DFT finished it. No distortion of lower symmetry was looked for, except any that an order of spins or orbitals brings, so the crystal may be unstable against one.", "The values with spin–orbit coupling rest on a further run, with no atom moved and the spins started along c. All the others leave it out.", "The hull is built from a list of measured and predicted phases of these elements, in the same method. Most of those were relaxed by a learned potential and then loosely by DFT, which in a few left the potential's cell as it was.", "In our tests the cohesive energies of 22 transition metals missed by 0.4 eV per atom on average, and a compound carries its elements' errors in proportion.", "A label such as F1 counts that element's sites, in the structure's order.", "The formation energy is relative to bcc Rb, hcp Os and F₂ molecules.", "Our list of phases has no other structure of this formula, so none was compared.", "Its gap is called direct or indirect in the zone of the magnetic cell, which is twice as large as the crystal's primitive cell and folds its bands.", "The magnetic orders were compared without spin–orbit coupling, which is strong on Os, and can change which is lowest.", "r²SCAN can choose the wrong magnetic order, or give one to a crystal that really has none."], "caution": "Some of these results are doubtful; see the notes after them.", "structure": {"origin_choice": 2, "cell": {"a": 7.535, "c": 4.997}, "sites": [["Rb", "2a", 0.75, 0.25, 0], ["Os", "2c", 0.25, 0.25, 0.3843], ["F", "8i", 0.25, 0.036, 0.5833], ["F", "8j", 0.0993, 0.0993, 0.178]], "relaxed_in": "r²SCAN", "before_relaxation": {"source": "a guess, made by putting other elements into another crystal's structure, and relaxing or resizing it with learned potentials", "space_group": "P4/nmm", "origin_choice": 2, "cell": {"a": 7.494, "c": 5.044}, "sites": [["Rb", "2a", 0.75, 0.25, 0], ["Os", "2c", 0.25, 0.25, 0.3905], ["F", "8i", 0.25, 0.0353, 0.5892], ["F", "8j", 0.0988, 0.0988, 0.1846]]}}, "values": {"formation_energy_eV_per_atom": -2.092, "energy_above_hull_meV_per_atom": 0, "cohesive_energy_eV_per_atom": 3.68, "band_gap_eV": 1.42, "gap_is_direct": true, "least_direct_gap_eV": 1.42, "density_g_per_cm3": 5.01, "volume_Å3_per_atom": 14.19, "magnetic_order": "antiferromagnetic", "kind_of_order_is_decided_in_this_method": true, "net_moment_μB_per_formula_unit": 0.0, "formation_energy_with_spin_orbit_eV_per_atom": -2.091, "band_gap_with_spin_orbit_eV": 1.36, "dimensions_of_bonding": 3, "is_polar": false, "nearest_neighbours_Å": {"Os–F": 1.89, "Rb–F": 3.0}, "neighbours": {"Rb": "12 F at 3.00 Å [4 more F at 3.63 Å]", "Os": "8 F (4 at 1.89 and 4 at 1.91 Å) [OsF₈ square antiprism]", "F1": "1 Os at 1.89 Å and 1 Rb at 3.00 Å", "F2": "1 Os at 1.91 Å and 2 Rb at 3.00 Å"}, "lowest_mixture_of_other_formulas": [{"formula": "OsF7", "space_group": "P-1", "share_of_atoms": 0.48, "formation_energy_eV_per_atom": -1.717, "structure_is_by_analogy": true}, {"formula": "Rb2OsF8", "space_group": "Imm2", "share_of_atoms": 0.44, "formation_energy_eV_per_atom": -2.349, "structure_is_by_analogy": true}, {"formula": "RbF3", "space_group": "R-3m", "share_of_atoms": 0.08, "formation_energy_eV_per_atom": -1.562, "structure_is_from": "our own calculations"}], "energy_above_that_mixture_meV_per_atom": -110}, "notes_on_the_results": {"notes": ["The relaxed crystal is itself among the listed phases, one built by analogy with a form of CsReF₈.", "Without a U, the gap in r²SCAN of a compound with moments on an open d shell can be several times too narrow."]}, "run_times": {"relaxation_and_ground_state": ["The learned potential PET-MAD, first guess at the structure, which DFT may not use (20 atoms): 12 s on 4 vCPUs (Intel Xeon).", "r²SCAN single point, 7 runs (20 atoms): from 8 s (45 k-points, light settings) to 21 s (48 k-points, spin-polarised, light settings) on 4 vCPUs (Intel Xeon), summing to 1.7 min.", "r²SCAN single point, 6 runs (spin-polarised): from 6 s (40 atoms, 3×3×3 k-mesh, light settings) to 25 s (40 atoms, 32 k-points, light settings) on 16 vCPUs, summing to 90 s.", "r²SCAN relaxation (20 atoms, 45 k-points, spin-polarised, 6 steps): 11 s on 16 vCPUs (Intel Xeon).", "r²SCAN single point with band energies, 3 runs (40 atoms, spin-polarised): from 24 s (64 k-points, bands at 23 k-points) to 35 s (64 k-points, bands at 29 k-points) on 16 vCPUs (Intel Xeon), summing to 84 s.", "r²SCAN+SOC single point with band energies (40 atoms, 18 k-points, bands at 11 k-points): 43 s on 16 vCPUs (Intel Xeon).", "Together these used 68 vCPU-minutes."]}}